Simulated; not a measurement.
{"formula": "TmBi2O4Br", "space_group": "P4/mmm", "property": "Seebeck coefficient against doping and temperature", "of": {"carriers": "holes"}, "method": {"name": "Boltzmann equation at a constant relaxation time, on HSE06's bands without spin–orbit coupling, as our own script fitted them to its levels and r²SCAN's", "program": "Our DFT code and BoltzTraP2 26.3.1", "known_error": "In our only tests with gaps over 1 eV in r²SCAN, on three oxides and TiCoSb, whose gaps reach 2.2 eV, it fell short of all 14 measured coefficients, typically by a third. Those tests were with spin–orbit coupling. Our checks add no k-points between the lines that a note describes, so a value can occasionally be off by several times what they show, above all where many bands cross near an edge, as in a supercell."}, "notes": ["Each mass is that of one parabolic band with as many holes and the same conductivity or Seebeck coefficient.", "The values without an axis are for grains of all orientations side by side.", "While one sign of carrier conducts, the coefficient depends on how the relaxation time changes with energy, and not on its length. The second set of values has scattering in proportion to the density of states, which in doped crystals missed measurements by more, nearly always falling short, and sometimes had the wrong sign.", "Doping only moves the Fermi level in the static crystal's bands, which is crude at 10²¹ per cm³. Phonon drag and polarons are left out, and whether the crystal can be so doped or so heated isn't calculated.", "The remaining notes are on the crystal's structure and ground state.", "Tm is calculated as trivalent, with its 4f electrons held in the core, so their moment and levels are left out. Its PAW file is pslibrary's, regenerated with an added f projector that was set by agreement with VASP.", "Tm's empty 4f level may really lie below the conduction band, and narrow the gap.", "The gap in r²SCAN is typically 20 to 30% too narrow, by our tests.", "With spin–orbit coupling a gap in r²SCAN is usually too narrow, so it needn't be nearer the real one than the gap without.", "The ground state's values with spin–orbit coupling are our DFT code's without it, plus the changes that VASP finds in r²SCAN, since our DFT code can't add it with our PAW files that hold 4f electrons in the core."], "caution": "Some of these results are doubtful; see the notes after them.", "structure": {"cell": {"a": 3.848, "c": 9.235}, "sites": [["Tm", "1a", 0, 0, 0], ["Bi", "2h", 0.5, 0.5, 0.2661], ["O", "4i", 0, 0.5, 0.1452], ["Br", "1b", 0, 0, 0.5]], "relaxed_in": "r²SCAN", "starting_structure": "a measured one from the Crystallography Open Database"}, "values": {"net_doping_per_cm3": [1e+18, 1e+19, 1e+20, 1e+21], "seebeck_coefficient_microvolt_per_K": {"300 K": [554, 358, 174, 66], "600 K": [661, 463, 272, 119], "900 K": [724, 526, 331, 155]}, "seebeck_coefficient_with_scattering_by_density_of_states_microvolt_per_K": {"300 K": [502, 305, 124, 16], "600 K": [590, 392, 200, 53], "900 K": [649, 451, 257, 94]}, "seebeck_coefficient_by_axis_microvolt_per_K": {"a": {"300 K": [550, 354, 170, 65], "600 K": [657, 459, 268, 119], "900 K": [724, 526, 331, 158]}, "c": {"300 K": [561, 364, 181, 68], "600 K": [668, 470, 278, 118], "900 K": [725, 527, 331, 150]}}, "conductivity_over_relaxation_time_1e18_per_ohm_m_s": {"300 K": [0.033, 0.32, 3.2, 27], "600 K": [0.03, 0.29, 2.9, 25], "900 K": [0.026, 0.26, 2.6, 23]}, "conductivity_over_relaxation_time_by_axis_1e18_per_ohm_m_s": {"a": {"300 K": [0.03, 0.3, 2.9, 23], "600 K": [0.027, 0.26, 2.6, 22], "900 K": [0.023, 0.23, 2.3, 20]}, "c": {"300 K": [0.037, 0.37, 3.7, 35], "600 K": [0.035, 0.35, 3.5, 32], "900 K": [0.032, 0.32, 3.2, 29]}}, "fermi_level_below_the_valence_band_top_eV": {"300 K": [-0.1, -0.04, 0.03, 0.19], "600 K": [-0.26, -0.14, -0.02, 0.17], "900 K": [-0.45, -0.27, -0.09, 0.13]}, "conductivity_mass_in_electron_masses": {"300 K": [0.87, 0.87, 0.89, 1.0], "600 K": [0.95, 0.96, 0.97, 1.1], "900 K": [1.1, 1.1, 1.1, 1.2]}, "seebeck_mass_in_electron_masses": {"300 K": [1.6, 1.6, 1.6, 2.3], "600 K": [1.8, 1.8, 1.9, 2.2], "900 K": [2.0, 2.0, 2.0, 2.1]}, "highest_power_factor_over_relaxation_time_1e10_W_per_m_K2_s": {"300 K": 12, "600 K": 36, "900 K": 56}, "doping_at_that_power_factor_per_cm3": {"300 K": 1e+21, "600 K": 1e+21, "900 K": 1e+21}, "seebeck_coefficient_at_that_power_factor_microvolt_per_K": {"300 K": 66, "600 K": 119, "900 K": 155}, "with_a_coefficient_of_at_least_100_microvolt_per_K": {"highest_power_factor_over_relaxation_time_1e10_W_per_m_K2_s": {"300 K": 10}, "doping_at_that_power_factor_per_cm3": {"300 K": 3e+20}, "seebeck_coefficient_at_that_power_factor_microvolt_per_K": {"300 K": 101}}, "gap_of_these_bands_eV": 2.37}, "ground_state": {"method": "r²SCAN", "program": "our DFT code", "energy_above_hull_meV_per_atom": 0, "magnetic_order_without_4f_moments": "none"}, "notes_on_the_results": {"notes": ["The bands are r²SCAN's, corrected by a fit to HSE06's own levels at 58 k-points. Near the edges the fit misses a point that is left out of it by about 2 meV, on average.", "The bands have a gap of 2.37 eV, against a gap of 1.88 eV in r²SCAN. The 4f electrons of Tm are held in the core. That leaves out their moments, which would scatter the carriers, and their levels, which may lie in the gap and trap them.", "Within 0.3 eV of their top, the valence bands have maxima at R (2 valleys). Valleys with a barrier of under 15 meV between them count as one. Where two bands cross, the interpolation can make the crossing look like a valley.", "These bands leave out spin–orbit coupling, which our DFT code can't give with the PAW files that we made to hold 4f in the core. It would change the coefficient wherever it splits or moves a band's edge. In VASP's r²SCAN, the bands have a gap of 1.68 eV with it, and a gap of 1.87 eV without.", "The sums count the calculated bands' states within 1.2 eV of the band edges, with BoltzTraP2's limit on the Fermi function's argument (fd._FD_XMAX) set to 60. For the second set, our script finds the mean squared velocity at each energy in bins of 0.005 meV, on up to eight randomly shifted k-meshes.", "BoltzTraP2 interpolated the bands from 455 k-points that symmetry leaves distinct, and misses further points near the edges by about 1 meV. The crystal's lattice planes lie up to 9.2 Å apart, so each k-point near a band edge was put on a line of 12 across the zone, at right angles to those planes. As a check, the sums were repeated with lines of half as many, and with a Fourier series that is smoother from one line to the next, each time with other random shifts. That changes the given tables of Seebeck coefficients and conductivities by 1% or less, with a coefficient's size taken as at least 86 μV/K and at most 500.", "The highest power factor is sought among the dopings of 10¹⁷ to 10²¹ per cm³ that give the coefficient the carriers' own sign, and leave the Fermi level within 0.5 eV of the gap. At 300, 600 and 900 K it is still rising at one of those limits. At 300 K its coefficient is under 100 μV/K in size, so the carriers' own conduction of heat would leave a poor thermoelectric.", "The remaining notes are on the crystal's structure and ground state.", "The ground state's band edges weren't searched for again with spin–orbit coupling, so its gap with that may be too wide."]}, "run_times": {"this_property": ["Our DFT code, r²SCAN single point with band energies, 6 runs (8 atoms, 72 k-points): from 6 s (bands at 10 k-points) to 19 s (bands at 150 k-points) on 4 vCPUs (AMD EPYC), summing to 59 s.", "Gaussian-process model of a hybrid's correction to the bands, 3 runs: 1 to 2 s each on 4 vCPUs (AMD EPYC), summing to 5 s.", "Our DFT code, HSE06 single point with band energies, 2 runs (8 atoms, 36 k-points, light settings): 71 s (bands at 20 k-points) and 1.9 min (bands at 28 k-points) on 16 vCPUs (AMD EPYC).", "Our DFT code, r²SCAN single point with band energies, 2 runs (8 atoms, 72 k-points): 11 s (bands at 138 k-points) and 12 s (bands at 137 k-points) on 16 vCPUs (Intel Xeon).", "BoltzTraP2, band interpolation and Boltzmann transport, 3 runs (8 atoms, 4 bands): from 9 s (312 irreducible k-points) to 12 s (455 irreducible k-points) on 4 vCPUs (AMD EPYC), summing to 30 s.", "BoltzTraP2, band interpolation and search for valleys (8 atoms, 4 bands, 186 irreducible k-points): 4 s on 4 vCPUs (AMD EPYC).", "Together these used 63 vCPU-minutes."]}}